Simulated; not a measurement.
{"formula": "ScMgRhSn", "space_group": "F-43m", "property": "elastic stiffness", "method": {"name": "r²SCAN, from the stresses under strains of about 1% with the atoms relaxed, at 0 K", "program": "dft", "known_error": "In our tests of r²SCAN on semiconductors and insulators without moments, the bulk modulus was typically 6% from the measured one (167 crystals), and the shear modulus 4%, mostly too high (57). The strained cells have tetrahedra with Blöchl's correction."}, "notes": ["The constants are the independent ones, in Voigt's notation.", "The first three moduli are a polycrystal's, as Hill's means of Reuss's and Voigt's bounds, and they give the sound speeds and the Debye temperature. The hydrostatic bulk modulus is a single crystal's, in the limit of zero pressure. The minimum conductivity is Cahill's estimate of what vibrations alone would carry in the same solid fully disordered, at high temperature, and isn't the crystal's.", "An elastically stable crystal can still have unstable vibrations.", "The values leave out spin–orbit coupling.", "The remaining notes are on the crystal's structure and ground state.", "In an intermetallic compound, boride, carbide or silicide of a transition metal, the gap in r²SCAN can be too wide as well as too narrow."], "caution": "Some of these results are doubtful; see the notes after them.", "values": {"bulk_modulus_GPa": 113, "shear_modulus_GPa": 37.2, "young_modulus_GPa": 100, "poisson_ratio": 0.35, "elastically_stable": true, "elastic_constants_GPa": {"C11": 128, "C12": 105, "C44": 78.4}, "density_g_per_cm3": 6.81, "hydrostatic_bulk_modulus_GPa": 113, "bulk_modulus_bounds_GPa": [113, 113], "shear_modulus_bounds_GPa": [22.9, 51.5], "universal_anisotropy_index": 6.3, "bulk_over_shear_modulus": 3.04, "young_moduli_along_x_y_z_GPa": [32.2, 32.2, 32.2], "linear_compressibilities_along_x_y_z_per_TPa": [2.96, 2.96, 2.96], "longitudinal_sound_speed_km_per_s": 4.89, "transverse_sound_speed_km_per_s": 2.34, "mean_sound_speed_km_per_s": 2.63, "debye_temperature_K": 300, "minimum_lattice_thermal_conductivity_W_per_m_K": 0.78}, "structure": {"cell": {"a": 6.572}, "sites": [["Sc", "4a", 0, 0, 0], ["Mg", "4c", 0.25, 0.25, 0.25], ["Rh", "4d", 0.75, 0.75, 0.75], ["Sn", "4b", 0.5, 0.5, 0.5]], "relaxed_in": "r²SCAN", "starting_structure": "a calculated one from the Open Quantum Materials Database"}, "ground_state": {"method": "r²SCAN", "program": "dft", "energy_above_hull_meV_per_atom": 91, "magnetic_order": "none"}, "notes_on_the_results": {"notes": ["The crystal is so anisotropic that its polycrystal's shear modulus, and what follows from that, is only a rough guide."]}, "run_times": {"this_property": ["r²SCAN relaxation in a fixed cell for the elastic constants, 2 runs (4 atoms, 16×16×16 k-mesh, 4 steps): 10 to 18 s each on 16 vCPUs."]}}